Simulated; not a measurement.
{"formula": "K3NbSe4", "space_group": "Pnma", "property": "point defect", "of": {"defect": "Mn on Nb's site"}, "method": {"name": "r²SCAN+rVV10 supercell at one k-point, searched from several starting structures in PBEsol, relaxed in VASP, given its energies by single points in our DFT code, corrected for its size, and set against HSE06's band edges", "program": "VASP 6.6.1 for the supercells' structures, with our DFT code for their energies, our DFT code for the band edges and the permittivity, and pydefect 0.10.1 for the correction", "known_error": "Twenty-nine levels of Ti to Cu, nearly all in tetrahedral semiconductors, were 0.2 eV from measured ones on average, but both in gaps of over 3.5 eV were 0.8 too high; formation energies were 0.5 eV off for Schottky and Frenkel pairs, nearly all in halides, and a like calculation of neutral oxygen vacancies was 0.8 eV off. All those tests but the oxygen vacancies' had VASP's energies for the supercells, and not our DFT code's. The cells weren't relaxed again in our DFT code, which would usually change the energies only slightly. A capture's relaxation and emission peak are more sensitive to that."}, "notes": ["Charges from +2 to −4 were calculated, in a supercell of 64 atoms whose images lie 13.6 Å apart. There, at one mean-value k-point, away from Γ, VASP relaxed 42 defect structures with PBEsol, and then, with r²SCAN+rVV10, the best at each charge that the defect held. A relaxation stops, often at its first step in the second functional, once it is predicted to gain under 4 meV more in the first or 8 meV in the second, and that gain is counted. One that runs out of steps may have up to 50 meV left. The size correction (after Kumagai and Oba) uses a static permittivity of 6.9 to 10.8 by axis.", "The remaining notes are on the crystal's structure and ground state.", "The gap in r²SCAN+rVV10 is typically 20 to 30% too narrow, by our tests."], "caution": "Some of these results are doubtful; see the notes after them.", "structure": {"cell": {"a": 9.597, "b": 11.005, "c": 9.659}, "sites": [["K", "4c", 0.1298, 0.25, 0.0886], ["K", "8d", 0.0562, 0.5457, 0.2923], ["Nb", "4c", 0.2122, 0.25, 0.5156], ["Se", "4c", 0.19, 0.25, 0.7624], ["Se", "4c", 0.4824, 0.25, 0.0848], ["Se", "8d", 0.1657, 0.5698, 0.9479]], "relaxed_in": "r²SCAN+rVV10", "starting_structure": "a calculated one from the Materials Project"}, "values": {"host_band_gap_eV": 2.66, "stable_charges": [0, -1, -2], "further_charges_may_be_stable": true, "transition_levels": [{"charges": "0/-1", "above_valence_band_eV": 1.54, "below_conduction_band_eV": 1.11}, {"charges": "-1/-2", "above_valence_band_eV": 2.19, "below_conduction_band_eV": 0.47}], "formation_energy_with_fermi_level_at_valence_band_top_eV": {"+2": 1.48, "0": 0.77, "-1": 2.31, "-2": 4.5, "-3": 7.38}, "formation_energy_with_fermi_level_in_mid_gap_eV": 0.77, "growth_for_these_energies": {"favours_the_defect": "most", "chemical_potentials_from_elements_at_0_K_eV": {"Mn": -1.87, "Nb": -3.46}, "in_equilibrium_with": ["solid K₂Se₃ from the Materials Project", "solid K₂Mn₃Se₄ (structure by analogy)", "solid K₂MnSe₂ from the Materials Project"]}, "unpaired_electrons": {"0": 2, "-1": 3, "-2": 4}, "capture_of_a_carrier": {"charge_before": -1, "captures": "hole", "zero_phonon_line_eV": 1.54, "relaxation_energy_eV": 0.55, "mean_phonon_energy_meV": 17, "huang_rhys_factor": 32.1, "classical_barrier_to_nonradiative_capture_eV": 0.44, "emission_peak_if_radiative_eV": 0.99, "emission_width_at_300_K_eV": 0.41}}, "ground_state": {"method": "r²SCAN+rVV10", "program": "our DFT code", "energy_above_hull_meV_per_atom": 0, "magnetic_order": "none"}, "notes_on_the_results": {"notes": ["Aligned by the mean electrostatic potential, HSE06's valence-band top lies 0.25 eV below r²SCAN+rVV10's, and its conduction-band bottom 0.29 eV above r²SCAN+rVV10's, whose gap is 2.12 eV with the supercell's settings. Unless it is said below, a deep level stays put while those edges move, so its depth changes by that edge's shift.", "The formation energies and levels are from single points in our DFT code with r²SCAN+rVV10, at the same k-point, on the structures that VASP relaxed: the perfect cell's and the defect's at charges of +2, +1, 0, −1, −2 and −3. The elements' energies are our DFT code's too, as the chemical potentials are. The structures, the spins, the orbitals that decide which states count and the relaxation that follows a capture are VASP's. So are r²SCAN's own gap and band edges above. Any other structure's energy is VASP's, plus the two codes' difference at the nearest of those charges.", "No positive state was found to be stable in the gap (though the crossing (+1/0) lies only 0.16 eV inside the valence band).", "At a charge of 0, with two unpaired electrons and 87% of the atoms' spin on one Mn, it has 4 Se at 2.24 Å, where Nb had 4 Se at 2.40 Å. At a charge of −1, with three unpaired electrons and 90% of the atoms' spin on one Mn, it has 4 Se at 2.31 to 2.33 Å, where Nb had 4 Se at 2.40 Å. At a charge of −2, with four unpaired electrons and 94% of the atoms' spin on one Mn, it has 4 Se at 2.40 to 2.44 Å, where Nb had 4 Se at 2.40 Å.", "At a charge of −1 the defect can capture a hole from the valence-band top, which frees 1.54 eV. The atoms then move, by 5.2 amu^½ Å in mass-weighted distance, and give 0.55 eV to phonons, so the emission peaks at 0.99 eV. Of that relaxation, 0.19 eV is the correction for the cell's size, mostly for the ions' polarisation beyond it. The motion and its forces are only those within the cell. By the forces that set off that motion, the phonons' mean energy is 17 meV, and so the Huang–Rhys factor is 32. That makes the band 0.23 eV wide at half its height in the cold, and 0.41 eV at 300 K. The two states' parabolas cross 0.44 eV up, which is the classical barrier to capture without light. Any error in HSE06's gap passes into these energies. Stiff modes rule the phonons' mean energy, so the Huang–Rhys factor is a lower bound. This isn't the light of a transition within Mn's own d or f shells, which wasn't calculated. In our tests in GaN, this method's emission peaks were 0.15 to 0.9 eV too low.", "At a charge of −3 at least one starting structure didn't settle, or rearranged the whole cell, and is left out. Where Mn has a partly filled d or f shell, its levels are less sure, since r²SCAN misplaces such a shell. At a charge of +2 a state with two unpaired electrons lay lowest in PBEsol, but had some of its charge in a band. So the one that was kept, with no unpaired electrons, may be an excited state, and that charge more stable than it seems. At a charge of −3 a state with three unpaired electrons lay lowest in PBEsol, but had some of its charge in a band. So the one that was kept, with five unpaired electrons, may be an excited state, and that charge more stable than it seems.", "These numbers aren't settled, and are only for information. With the Fermi level at the valence-band top, the formation energy came out at 0.93 eV at a charge of +1.", "With the Fermi level less than 0.41 eV below the conduction-band bottom its energy is below zero, so it would form until it had pushed the Fermi level back.", "The size correction reaches 1.9 eV, so the energy at a charge of −3 is less sure. Only the nearest neighbours are listed, so longer bonds may be left out. HSE06 often makes so wide a gap too narrow, by a few tenths of an eV or, in the widest, by over 2 eV, so levels may lie further from one edge or both than is given, and one just inside the true gap may be missed. The edges' error also passes into the formation energies of charged states, and of those with a shallow or localised carrier."]}, "run_times": {"this_property": ["Our DFT code, r²SCAN single point (32 atoms, 8 k-points): 24 s on 4 vCPUs (AMD EPYC).", "Our DFT code, r²SCAN single point (32 atoms, 36 k-points): 13 s on 16 vCPUs (AMD EPYC).", "Our DFT code, r²SCAN single point with band energies, 2 runs (32 atoms): 9 s (3×3×3 k-mesh, bands at 4 k-points) and 27 s (8 k-points, bands at 46 k-points) on 16 vCPUs (AMD EPYC).", "Our DFT code, r²SCAN single point with band energies (32 atoms, 8 k-points, bands at 4 k-points): 27 s on 4 vCPUs (AMD EPYC).", "Our DFT code, HSE06 single point (32 atoms, 4 k-points): 3.0 min on 32 vCPUs (Intel Xeon).", "Our DFT code, r²SCAN DFPT Γ-point phonons, permittivity and Born charges with their ground state (32 atoms, 3×3×3 k-mesh, further k-points of its own for the field's response): 7.2 min on 16 vCPUs (Intel Xeon).", "pydefect, finite-size charge corrections, 46 runs: 2 to 3 s each on 4 vCPUs, summing to 1.9 min.", "Our DFT code, r²SCAN+rVV10 single point, 7 runs (64 atoms, 1 k-point): from 45 s (charged cell) to 5.5 min (spin-polarised) on 4 vCPUs (Intel Xeon), summing to 15 min.", "Our DFT code, r²SCAN+rVV10 single point with band energies (32 atoms, 3×3×3 k-mesh, bands at 4 k-points): 68 s on 4 vCPUs (Intel Xeon).", "Its runs, timed or not, include those on the perfect crystal, and any on an element, but not those behind its hull of competing phases."]}}